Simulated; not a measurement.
{"formula": "Zr6RuIn2", "space_group": "P-62m", "property": "optical response and colour of a metal", "method": {"name": "r²SCAN", "program": "dft", "known_error": "In our tests on 21 metals, its reflectance near 633 nm missed the measured one by 4 percentage points in the median, but by 19 to 28 in copper, TiN and AuAl₂, and in an earlier test by 38 in VN."}, "notes": ["The spectrum is that of independent particles, without local fields or spin–orbit coupling. The free electrons' damping isn't calculated, but taken as 0.1 eV. The transitions between bands are smeared by 0.1 eV, and their lifetimes, which would smooth peaks and dips, are left out.", "A reflectance is a flat surface's at normal incidence, and the colour is that of its mirror reflection in daylight. They and ε are means over polarisations. The film is free-standing and has that mean ε, and the sunlight is AM1.5G. The sphere is far smaller than the wavelength, and a value for a range is a mean over photon energy.", "These are the figures of the magnetic order that is given, and can change much with that order. The plasma energy and colour can be far off if the moments are false.", "The lowest plasmon is taken as the first energy at which ε₁ rises through zero with an ε₂ under 2, or under 5 if that zero is sharp. The strongest peak of energy loss can lie far higher. Over 8 eV ε₁ often grazes zero, so the plasmon can be many eV wide, and another zero could have counted. Its energy hasn't been tested against measurement."], "caution": "The crystal's structure or ground state is in some doubt; see the notes after the results.", "values": {"unscreened_plasma_energy_of_free_electrons_eV": 3.22, "least_unscreened_plasma_energy_over_polarisations_eV": 2.12, "polarisation_of_plasmon_and_onset": "along c", "lowest_plasmon_eV": 15.27, "interband_onset_eV": null, "reflectance_percent": {"450 nm": 50, "550 nm": 49, "633 nm": 50, "650 nm": 51}, "permittivity_at_633_nm": {"ε1": 2.3, "ε2": 18}, "interband_ε2": {"0.5 eV": 82, "0.75 eV": 43, "1 eV": 32, "1.25 eV": 26, "1.5 eV": 21, "2 eV": 18, "3 eV": 15, "5 eV": 9.1}, "colour_CIELAB": {"L*": 76, "a*": 0, "b*": 0, "C*": 0}, "sunlight_absorbed_by_an_opaque_piece_percent": 44, "daylight_through_a_10_nm_film_percent": 25, "width_of_hyperbolic_range_eV": 0.0, "absorption_of_a_small_sphere_in_water_um2_per_um3": {"400 to 700 nm": 14, "700 to 1350 nm": 5.7}, "mean_interband_ε2_from_800_to_2500_nm": 37}, "structure": {"cell": {"a": 8.195, "c": 3.398}, "sites": [["Zr", "3f", 0.391, 0, 0], ["Zr", "3g", 0.7495, 0, 0.5], ["Ru", "1a", 0, 0, 0], ["In", "2d", "1/3", "2/3", 0.5]], "relaxed_in": "r²SCAN", "starting_structure": "a calculated one from the Alexandria database"}, "ground_state": {"method": "r²SCAN", "program": "dft", "energy_above_hull_meV_per_atom": 47, "magnetic_order": "ferromagnetic", "kind_of_order_is_decided_in_this_method": false}, "notes_on_the_results": {"notes": ["The free electrons' plasma energy is 3.22 eV (2.1 across c and 4.7 along c). The plasmon is given for light polarised along c, where the crystal conducts best. That polarisation's ε₁ first rises through zero at 1.90 eV, but with an ε₂ of 16 that is too damped to count as a plasmon. The lowest zero that is sharp, or has little loss, is the plasmon at 15.27 eV.", "For light polarised along c, the ε₂ of the transitions between bands is already over 1 at 0.3 eV, the lowest energy that is looked at, so no onset is given. A clear window, in which it stays under 1 just above the plasmon, is looked for only where the plasmon lies under 5 eV.", "The absorption of a small sphere of it in water has no strong, clear peak between 0.5 and 5 eV, but rises to 59 μm² per μm³ by 5 eV. The sphere's plasmon needs ε₁ near −3.5 and a small ε₂.", "From 2.63 eV to 3.45 eV, ε₁ is negative for one polarisation and positive for another, and that is the widest of several such stretches. But to count as hyperbolic it has to be larger in size than ε₂ in both, and no such range is 0.05 eV wide. Within that stretch it comes nearest at 2.78 eV, where ε is 2.4 + 16i across c and −2.6 + 17i along c.", "The remaining notes are on the crystal's structure and ground state.", "The magnetic order is undecided, since the lowest states are too close to rank with confidence. DFT often gives a metal weak moments that the real one lacks, so this one's may not be real."]}, "run_times": {"this_property": ["r²SCAN single point with independent-particle optics (9 atoms, 540 k-points, 153 bands, k·p interpolation between the k-points, spin-polarised): 4.5 min on 4 vCPUs (Intel Xeon)."]}}